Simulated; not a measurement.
{"formula": "K2TiOS2", "space_group": "C2/c", "property": "orbital make-up of the electronic states", "method": {"name": "r²SCAN, with Löwdin's projections of the states", "program": "our DFT code", "known_error": "In our tests on 61 crystals, our DFT code and VASP agreed within 0.05 eV on a centre and 1 point on a share nine times in ten, but another choice of orbitals often changes a share by 10 to 60% of itself, and typically moves a centre by 0.1 eV, or by 0.3 for an early metal's d and 0.7 for a metal's p."}, "notes": ["Our DFT code projects the states on free atoms' orbitals, made orthogonal by Löwdin's method, and our own script averages over energy, so counts and shares are approximate.", "A shell's centre is the mean energy of the middle 80% of its filled states, over all its element's atoms, and its marks are the means around their 10% and 90% points. Its count includes its share of the bonds, so a formally empty shell has one too.", "What a shell has below the lowest energy that is counted, as in the 2s bands of N, O and F, is left out, so its count can be short.", "Energies are from the valence-band top, and states are counted down to −12 eV, or −17 for K 3p. A shell may have gaps between its marks, so its centre is a mean and needn't be a level. Weight in a distant band can pull a mark far out, and the centre too.", "The shares of the highest filled and the lowest empty state are means over any states that are degenerate with them. Those within 0.3 eV can differ, since a flatter band nearby can outweigh that state.", "The rest of the states lies in shells that aren't named, such as most elements' outer s, or in no orbital, as between the atoms. Most metals' empty p shells aren't projected on, so their neighbours' counts and shares take in part of that weight.", "The remaining notes are on the crystal's structure and ground state.", "The gap in r²SCAN is typically 20 to 30% too narrow, by our tests."], "caution": "The crystal's structure or ground state is in some doubt; see the notes after the results.", "structure": {"cell": {"a": 12.686, "b": 6.407, "c": 6.894, "beta": 103.98}, "sites": [["K", "8f", 0.1505, 0.0566, 0.122], ["Ti", "4e", 0, 0.5891, 0.25], ["O", "4e", 0, 0.8546, 0.25], ["S", "8f", 0.1311, 0.4511, 0.5295]], "relaxed_in": "r²SCAN", "starting_structure": "a calculated one from the Open Quantum Materials Database"}, "values": {"filled_shells": {"K 3p": {"electrons_per_atom": 6.0, "centre_eV": -13.12, "lower_mark_eV": -13.4, "upper_mark_eV": -12.9}, "Ti 3d": {"electrons_per_atom": 2.4, "centre_eV": -2.82, "lower_mark_eV": -5.1, "upper_mark_eV": -1.4}, "O 2p": {"electrons_per_atom": 4.8, "centre_eV": -3.2, "lower_mark_eV": -3.5, "upper_mark_eV": -1.9}, "S 3p": {"electrons_per_atom": 5.0, "centre_eV": -1.74, "lower_mark_eV": -3.1, "upper_mark_eV": -0.6}}, "shares_within_0.3_eV_of_the_valence_band_top_percent": {"S 3p": 92, "Ti 3d": 4, "O 2p": 1, "the rest": 3}, "shares_within_0.3_eV_of_the_conduction_band_bottom_percent": {"Ti 3d": 81, "S 3p": 10, "O 2p": 1, "the rest": 7}, "shares_of_the_highest_filled_state_percent": {"S 3p": 94, "Ti 3d": 3, "O 2p": 1, "the rest": 2}, "shares_of_the_lowest_empty_state_percent": {"Ti 3d": 81, "S 3p": 8, "O 2p": 1, "the rest": 10}}, "ground_state": {"method": "r²SCAN", "program": "our DFT code", "energy_above_hull_meV_per_atom": 48, "magnetic_order": "none"}, "notes_on_the_results": {"notes": ["The highest energy at which K 3p holds most of the states is −12.92 eV, and the next band begins 0.80 eV above that.", "The remaining notes are on the crystal's structure and ground state.", "The crystal's relaxation moved far from the starting structure."]}, "run_times": {"this_property": ["Our DFT code, r²SCAN single point with density of states (12 atoms, 100 k-points, 900-point k-mesh for the density of states): 57 s on 16 vCPUs (Intel Xeon)."]}}